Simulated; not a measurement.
{"formula": "Pb2MnO4", "space_group": "P-42_1c", "property": "relaxed structure and ground state", "method": {"name": "BLYP", "program": "dft", "in_general": "The crystal is relaxed with density functional theory in a plane-wave PAW code, using BLYP, a GGA functional, with spin. DFT starts from a learned potential's guess (PET-MAD or PET-OMat) where that lies near the starting structure, and from the starting structure too where the guess goes far. A few collinear magnetic orders are tried wherever a moment survives, and the relaxation keeps the starting symmetry unless such an order lowers it. All this is at 0 K, for perfectly ordered crystals, without zero-point energy, spin–orbit coupling, a Hubbard U or long-range dispersion forces.", "caveats": ["Spin–orbit coupling, which is left out, may narrow this gap. In our tests on 186 insulators with lead, pooled over methods from PBE and r²SCAN to hybrids and G₀W₀, it took 0.3 eV off the gap in the median, and up to 1.4."]}, "values": {"volume_Å3_per_atom": 16.81, "density_g_per_cm3": 7.53, "formation_energy_eV_per_atom": -1.482, "band_gap_eV": 1.46, "least_direct_gap_eV": 1.52, "magnetic_order": "antiferromagnetic", "net_spin_moment_μB_per_formula_unit": 0.0, "largest_atomic_spin_moment_μB": 2.38}, "structure": {"cell": {"a": 13.356, "c": 5.277}, "sites": [["Pb", "8e", -0.0021, 0.3242, 0.2071], ["Pb", "8e", 0.0779, 0.1298, 0.7534], ["Mn", "8e", 0.1964, 0.773, 0.7642], ["O", "8e", 0.0626, 0.7763, 0.8969], ["O", "8e", 0.0885, 0.1893, 0.342], ["O", "8e", 0.1474, 0.7206, 0.441], ["O", "8e", 0.1771, 0.2564, 0.9246]], "relaxed_in": "BLYP", "starting_structure": "a measured one from the Crystallography Open Database", "before_relaxation": {"space_group": "P-42_1c", "cell": {"a": 12.773, "c": 5.142}, "sites": [["Pb", "8e", 0.007, 0.3308, 0.2039], ["Pb", "8e", 0.0776, 0.1221, 0.7563], ["Mn", "8e", 0.1959, 0.7719, 0.7633], ["O", "8e", 0.055, 0.772, 0.928], ["O", "8e", 0.082, 0.186, 0.38], ["O", "8e", 0.138, 0.713, 0.445], ["O", "8e", 0.165, 0.251, 0.945]]}}, "measured": ["Measured at an unlisted temperature: a = 12.773 Å and c = 5.142 Å (Teichert and Müller-Buschbaum, Zeitschrift für anorganische und allgemeine Chemie, 1991; COD 2002499). The relaxed volume is 12.2% larger. In the measured cell, the relaxed fractional coordinates put every atom within 0.22 Å of its measured place."], "notes_on_the_results": {"notes": ["Relaxed Pb₂MnO₄: space group P-42_1c, 56 atoms in the primitive cell, 16.81 Å³ per atom, 7.53 g/cm³", "Neighbours: Pb1 has 4 O (3 at 2.27 to 2.38 and 1 at 2.96 Å) [PbO₃ trigonal pyramid; 1 more O at 3.26 Å]. Pb2 has 5 O (3 at 2.32 to 2.38 and 2 at 2.83 to 2.89 Å) [1 more O at 3.21 Å]. Mn has 6 O at 1.92 to 1.97 Å [MnO₆ octahedron, angles 79 to 100°]. O1 has 1 Mn at 1.92 Å and 3 Pb (1 at 2.27, 1 at 2.38 and 1 at 2.83 Å). O2 has 1 Mn at 1.93 Å and 2 Pb at 2.28 and 2.32 Å. O3 and O4 have 2 Mn at 1.95 to 1.97 Å (100 to 101° apart) and 2 Pb (1 at 2.33 to 2.38 and 1 at 2.89 to 2.96 Å). The shortest Mn–Mn distance is 3.01 Å, Pb–Mn 3.35 Å and Pb–Pb 3.69 Å.", "DFT ends in this structure both from the starting structure and from a learned potential's guess.", "Formation energy: −1.482 eV per atom, from fcc Pb (space group Fm-3m), α-Mn (space group I-43m, taken as ferrimagnetic, unlike the real metal) and O₂ molecules.", "Magnetism: antiferromagnetic, with no net moment. Spins are opposed in all of the Mn–Mn pairs at 3.01 Å. The spins form alternating (001) layers, 2.6 Å apart. The moments within atomic spheres, whose radii are about 0.4 of each atom's shortest bond and so grow with it, are Mn ±2.38 μB.", "This is the lowest state found from 29 collinear starts. On the structure relaxed from parallel spins, rougher runs with fewer k-points give the states these energies in meV per Mn, by the share of Mn–Mn pairs that are opposed: this order (all at 3.01 Å, all at 6.19 Å and none at 6.71 Å), −17.0; all at 3.01 Å, half at 6.19 Å and half at 6.71 Å, −16.6; all at 3.01 Å, none at 6.19 Å and all at 6.71 Å, −14.7; 3/4 at 3.01 Å, half at 6.19 Å and 3/4 at 6.71 Å, −13.4; parallel, 0. With each relaxed and with the full k-points, this state lies 19.3 meV per Mn below parallel spins. The list leaves out further states, from −13.4 up.", "Band gap (BLYP): 1.46 eV, indirect, from Γ to a point near k = (0, 0, 0.38). The least direct gap is 1.52 eV, at a point near k = (0, 0, 0.35). Spin–orbit coupling, which is left out, may narrow this gap. In our tests on 186 insulators with lead, pooled over methods from PBE and r²SCAN to hybrids and G₀W₀, it took 0.3 eV off the gap in the median, and up to 1.4. Here k is in the reciprocal axes of the conventional cell."]}, "run_times": {"this_calculation": ["The learned potential PET-OMat, first guess at the structure, which DFT may not use (56 atoms): 12 s on 4 vCPUs (AMD EPYC).", "BLYP single point, 7 runs (56 atoms): from 51 s (8 k-points, light settings) to 5.9 min (12 k-points, spin-polarised) on 4 vCPUs (Intel Xeon), summing to 20 min.", "BLYP single point, 26 runs (spin-polarised): from 15 s (56 atoms, 8 k-points, light settings) to 70 s (56 atoms, 63 k-points) on 16 vCPUs, summing to 12 min.", "BLYP relaxation, 4 runs (56 atoms, 12 k-points, spin-polarised): from 48 s (7 steps) to 92 s (6 steps) on 16 vCPUs, summing to 4.5 min.", "BLYP single point with band energies, 2 runs (56 atoms, 63 k-points, spin-polarised): 1.8 min (bands at 20 k-points) and 3.5 min (bands at 69 k-points) on 16 vCPUs (AMD EPYC).", "Together these used 7.3 vCPU-hours."]}}